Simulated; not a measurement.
{"material": "amorphous Si₁O₀.₄₄N₁.₀₄ on GaSb", "family": "amorphous insulators on silicon, germanium and other cubic channels", "design": {"channel": "GaSb", "host": "Si", "guest": null, "share": 0.5, "nitrogen": 0.7}, "what": "one periodic stack of amorphous Si₁O₀.₄₄N₁.₀₄ and GaSb(001), with two interfaces", "formula": "Ga48N88O38Sb40Si79", "method": "A stack is periodic, with two abrupt interfaces on GaSb(001), and has no native oxide, interlayer, hydrogen or fixed charge. Both of the channel's faces end in Ga. The insulator has just enough extra anions to take the electrons of the faces' cut bonds. The insulator was melted and quenched between the faces by the learned potential PET-MAD, with every mass set to 25 u, under restraints that keep the channel whole, its back bonds free of anions, the anions apart and the film unpolarised. Then r²SCAN relaxed it for up to about eight steps at one k-point, with the channel's inner planes held, and lined up the two sides by the potentials at their atoms. The insulator's edges are medians over 5 cells of the glass alone, which PET-MAD quenched and r²SCAN relaxed. They are from PBE0 with 1/ε∞ of exact exchange, in one snapshot of PET-MAD's zero-point and 300 K vibrations. The channel's edges are HSE06's at r²SCAN's lattice, with the valence edge raised as spin–orbit coupling raises r²SCAN's. The code is our DFT code, but for the channel's lattice and spin–orbit shift and the glass's ε∞, which are VASP's.", "check_against_measurements": {"summary": "This method failed its check, against internal photoemission from one group on 12 channels and photoemission from seven groups on silicon. Between channels, a change in the insulator's conduction edge over the channel's valence edge was 0.68 eV off (root mean square), where 0.5 was allowed and predicting no change gives 0.70. A change of insulator was 0.69 eV off for electrons, against 0.64, and 0.87 for holes, against 0.92. Without silica, both were about twice as far off as predicting no change. Against internal photoemission, the conduction edges of insulators other than silica lay 0.5 eV too low on silicon, on average, and 0.5 eV too high on germanium. Barriers for holes were 0.7 eV too high on average, and Al₂O₃'s and HfO₂'s on silicon 0.9 to 2.3 eV too high. Nine of the alloy channels weren't compared, SiGe among them. The channel's gap, which the barrier for electrons subtracts, is unchecked, as are the density, the permittivity and the bonds.", "properties": {}}, "caveats": ["The potential feels no long-range field, and it sets where the ions near the interface end up, and so the interface's dipole. Melting eight pairs again in r²SCAN moved their mean barriers by up to 0.7 eV, and the standard errors leave that out.", "A stack has a gap if r²SCAN gives it over 0.3 eV at its one k-point. The others are averaged in, and the mean is unsound if they are the majority.", "By our own rule, a cell is partly crystallised if its cations' strongest Bragg peak is over half a perfect crystal's. Glassy ones have 0.15 to 0.4 of it, and some lie between.", "The hybrid's gaps of these glasses can miss those of real films by about 2 eV either way. Silica's is 9.9 eV against a measured 8.9 (Afanas'ev and Stesmans, 2000)."], "this_stack": {"electron_barrier_ev": null, "hole_barrier_ev": null, "r2scan_gap_at_one_k_point_ev": 0.234}, "mean_of_all_stacks": {"electron_barrier_ev": null, "hole_barrier_ev": null, "percent_with_a_gap": 20.0}, "partly_crystallised": false, "strongest_bragg_peak_of_the_cations": 0.183, "mean_atom_of_the_channel_faces": {"bonds_to_insulator_anions": 1.625, "bonds_to_insulator_cations": 0.312, "bonds_along_the_face": 0.125, "share_with_under_four_bonds": 0.312}, "largest_force_left_ev_angstrom": 0.485, "quench_ps": 13.8, "structure_from_learned_potential": {"lattice_angstrom": [[12.272, 0.0, 0.0], [0.0, 12.272, 0.0], [0.0, 0.0, 36.207]], "sites_fractional": [["Ga", 0.0931, 0.0132, 0.4386], ["Ga", 0.2161, 0.2528, 0.4241], ["Ga", 0.9883, 0.5054, 0.4167], ["Ga", 0.1883, 0.6926, 0.4111], ["Ga", 0.4661, 0.0, 0.4212], ["Ga", 0.7462, 0.2454, 0.4308], ["Ga", 0.5141, 0.5564, 0.418], ["Ga", 0.6664, 0.6885, 0.4196], ["Sb", 0.1143, 0.3778, 0.3763], ["Sb", 0.3587, 0.1386, 0.3815], ["Sb", 0.1201, 0.8778, 0.3833], ["Sb", 0.36, 0.6219, 0.3745], ["Sb", 0.6183, 0.3774, 0.3871], ["Sb", 0.8844, 0.1189, 0.3897], ["Sb", 0.6084, 0.8727, 0.3823], ["Sb", 0.8468, 0.625, 0.3818], ["Ga", 0.9885, 0.2396, 0.3406], ["Ga", 0.2484, 0.0007, 0.3394], ["Ga", 0.9843, 0.746, 0.3411], ["Ga", 0.2421, 0.4914, 0.3354], ["Ga", 0.5027, 0.2526, 0.3412], ["Ga", 0.7507, 0.0068, 0.344], ["Ga", 0.4956, 0.7518, 0.3373], ["Ga", 0.7395, 0.4901, 0.3394], ["Sb", 0.125, 0.125, 0.2966], ["Sb", 0.375, 0.375, 0.2966], ["Sb", 0.125, 0.625, 0.2966], ["Sb", 0.375, 0.875, 0.2966], ["Sb", 0.625, 0.125, 0.2966], ["Sb", 0.875, 0.375, 0.2966], ["Sb", 0.625, 0.625, 0.2966], ["Sb", 0.875, 0.875, 0.2966], ["Ga", 0.0, 0.0, 0.2542], ["Ga", 0.25, 0.25, 0.2542], ["Ga", 0.0, 0.5, 0.2542], ["Ga", 0.25, 0.75, 0.2542], ["Ga", 0.5, 0.0, 0.2542], ["Ga", 0.75, 0.25, 0.2542], ["Ga", 0.5, 0.5, 0.2542], ["Ga", 0.75, 0.75, 0.2542], ["Sb", 0.125, 0.375, 0.2118], ["Sb", 0.375, 0.125, 0.2118], ["Sb", 0.125, 0.875, 0.2118], ["Sb", 0.375, 0.625, 0.2118], ["Sb", 0.625, 0.375, 0.2118], ["Sb", 0.875, 0.125, 0.2118], ["Sb", 0.625, 0.875, 0.2118], ["Sb", 0.875, 0.625, 0.2118], ["Ga", 0.0, 0.25, 0.1695], ["Ga", 0.25, 0.0, 0.1695], ["Ga", 0.0, 0.75, 0.1695], ["Ga", 0.25, 0.5, 0.1695], ["Ga", 0.5, 0.25, 0.1695], ["Ga", 0.75, 0.0, 0.1695], ["Ga", 0.5, 0.75, 0.1695], ["Ga", 0.75, 0.5, 0.1695], ["Sb", 0.125, 0.125, 0.1271], ["Sb", 0.375, 0.375, 0.1271], ["Sb", 0.125, 0.625, 0.1271], ["Sb", 0.375, 0.875, 0.1271], ["Sb", 0.625, 0.125, 0.1271], ["Sb", 0.875, 0.375, 0.1271], ["Sb", 0.625, 0.625, 0.1271], ["Sb", 0.875, 0.875, 0.1271], ["Ga", 0.0059, 0.9918, 0.0853], ["Ga", 0.2568, 0.2399, 0.085], ["Ga", 0.0038, 0.4985, 0.0835], ["Ga", 0.2523, 0.747, 0.0827], ["Ga", 0.5058, 0.9936, 0.0871], ["Ga", 0.7455, 0.2537, 0.0874], ["Ga", 0.5033, 0.5031, 0.0834], ["Ga", 0.764, 0.7323, 0.0834], ["Sb", 0.1268, 0.3595, 0.0456], ["Sb", 0.3966, 0.1211, 0.0436], ["Sb", 0.1636, 0.9091, 0.0433], ["Sb", 0.3803, 0.6263, 0.0392], ["Sb", 0.6383, 0.3789, 0.0412], ["Sb", 0.8783, 0.13, 0.0509], ["Sb", 0.6287, 0.87, 0.0454], ["Sb", 0.9074, 0.6386, 0.0372], ["Ga", 0.9819, 0.2516, 0.0023], ["Ga", 0.3103, 0.0414, 0.9826], ["Ga", 0.1529, 0.8293, 0.9773], ["Ga", 0.2966, 0.44, 0.0105], ["Ga", 0.514, 0.2535, 0.0002], ["Ga", 0.768, 0.9955, 0.0122], ["Ga", 0.4756, 0.7966, 0.0004], ["Ga", 0.8214, 0.4574, 0.0137], ["Si", 0.4013, 0.8358, 0.9334], ["O", 0.1235, 0.3308, 0.9332], ["O", 0.9195, 0.2016, 0.731], ["N", 0.7414, 0.4465, 0.7824], ["N", 0.0268, 0.1473, 0.9654], ["N", 0.5179, 0.8497, 0.7552], ["Si", 0.3969, 0.906, 0.6487], ["Si", 0.0884, 0.5002, 0.8094], ["O", 0.289, 0.1626, 0.7645], ["N", 0.1024, 0.3535, 0.6268], ["Si", 0.3231, 0.4724, 0.7054], ["N", 0.7839, 0.2998, 0.4793], ["N", 0.4336, 0.6068, 0.4656], ["N", 0.8669, 0.3612, 0.6152], ["O", 0.1043, 0.1445, 0.8974], ["N", 0.8011, 0.325, 0.6908], ["O", 0.7843, 0.8398, 0.5931], ["N", 0.3726, 0.4277, 0.5156], ["N", 0.4534, 0.3121, 0.6489], ["Si", 0.9839, 0.276, 0.6205], ["Si", 0.8057, 0.3819, 0.572], ["Si", 0.6484, 0.8362, 0.4885], ["N", 0.9549, 0.9955, 0.7094], ["N", 0.5251, 0.1779, 0.5917], ["Si", 0.0499, 0.8458, 0.9075], ["N", 0.2271, 0.539, 0.8117], ["Si", 0.5195, 0.0418, 0.5864], ["N", 0.095, 0.047, 0.64], ["Si", 0.0242, 0.0855, 0.6785], ["N", 0.5114, 0.8102, 0.502], ["Si", 0.9083, 0.3541, 0.4909], ["N", 0.2514, 0.4038, 0.7446], ["Si", 0.2125, 0.0664, 0.6647], ["O", 0.5513, 0.1379, 0.8718], ["Si", 0.7752, 0.9917, 0.922], ["O", 0.3248, 0.3549, 0.9204], ["N", 0.7388, 0.0875, 0.7104], ["N", 0.1576, 0.6952, 0.8661], ["N", 0.3042, 0.8127, 0.7353], ["Si", 0.6833, 0.5821, 0.5474], ["Si", 0.5836, 0.4879, 0.6093], ["N", 0.6434, 0.4289, 0.6484], ["O", 0.3863, 0.257, 0.7154], ["N", 0.9516, 0.7693, 0.8842], ["N", 0.6866, 0.8411, 0.7006], ["N", 0.222, 0.2656, 0.4779], ["N", 0.2636, 0.3889, 0.6732], ["N", 0.7051, 0.4858, 0.5796], ["Si", 0.0345, 0.7548, 0.5238], ["N", 0.0028, 0.2477, 0.5004], ["N", 0.818, 0.3779, 0.8562], ["O", 0.0854, 0.5394, 0.6683], ["N", 0.801, 0.8425, 0.8335], ["Si", 0.8036, 0.7965, 0.5504], ["Si", 0.1737, 0.3033, 0.5887], ["O", 0.7663, 0.6585, 0.8753], ["Si", 0.0686, 0.7167, 0.7783], ["N", 0.1302, 0.7554, 0.9329], ["N", 0.6773, 0.1122, 0.5079], ["Si", 0.4406, 0.9361, 0.5105], ["O", 0.6727, 0.9373, 0.4595], ["N", 0.7078, 0.2156, 0.64], ["Si", 0.4802, 0.9334, 0.7888], ["O", 0.671, 0.0737, 0.9243], ["Si", 0.4337, 0.8234, 0.7181], ["Si", 0.59, 0.8146, 0.9098], ["Si", 0.1064, 0.1807, 0.4787], ["Si", 0.244, 0.8834, 0.7728], ["Si", 0.1326, 0.1964, 0.9378], ["N", 0.2682, 0.9443, 0.657], ["Si", 0.3414, 0.5302, 0.4869], ["Si", 0.8377, 0.7873, 0.7901], ["N", 0.5603, 0.5665, 0.5266], ["N", 0.9694, 0.8168, 0.7717], ["Si", 0.6895, 0.3599, 0.8723], ["O", 0.1241, 0.8522, 0.6086], ["N", 0.2771, 0.6019, 0.6961], ["N", 0.3296, 0.8911, 0.9699], ["O", 0.6343, 0.61, 0.8192], ["Si", 0.0185, 0.0642, 0.877], ["N", 0.7523, 0.0668, 0.8289], ["Si", 0.1121, 0.3612, 0.7459], ["N", 0.9012, 0.0423, 0.9043], ["Si", 0.8652, 0.083, 0.7323], ["O", 0.8136, 0.6599, 0.7824], ["N", 0.2627, 0.1612, 0.9522], ["O", 0.1276, 0.8396, 0.5149], ["Si", 0.688, 0.2564, 0.514], ["N", 0.3143, 0.9471, 0.5229], ["N", 0.192, 0.772, 0.7958], ["N", 0.8981, 0.0304, 0.7746], ["O", 0.3511, 0.9458, 0.7932], ["Si", 0.6173, 0.0595, 0.4689], ["Si", 0.3649, 0.2624, 0.9504], ["N", 0.9081, 0.3884, 0.5394], ["N", 0.0887, 0.1637, 0.4308], ["Si", 0.9406, 0.4349, 0.8625], ["N", 0.4929, 0.2006, 0.9466], ["Si", 0.2178, 0.4286, 0.9327], ["N", 0.0971, 0.2394, 0.7719], ["N", 0.043, 0.2247, 0.5813], ["N", 0.0847, 0.619, 0.4357], ["O", 0.4688, 0.9723, 0.6193], ["Si", 0.6691, 0.0073, 0.539], ["O", 0.6642, 0.2692, 0.8322], ["N", 0.0421, 0.6295, 0.5145], ["Si", 0.734, 0.9576, 0.6896], ["Si", 0.544, 0.3764, 0.6782], ["N", 0.0502, 0.3564, 0.7036], ["N", 0.3524, 0.7747, 0.6372], ["Si", 0.2384, 0.6769, 0.8285], ["N", 0.4729, 0.702, 0.6979], ["Si", 0.7122, 0.9366, 0.8125], ["O", 0.0542, 0.4582, 0.7683], ["N", 0.0248, 0.6283, 0.8134], ["Si", 0.343, 0.2725, 0.6731], ["N", 0.7267, 0.8874, 0.525], ["Si", 0.0229, 0.3027, 0.5427], ["Si", 0.012, 0.2553, 0.8106], ["Si", 0.2121, 0.823, 0.6412], ["Si", 0.4295, 0.7401, 0.876], ["Si", 0.2135, 0.668, 0.9088], ["N", 0.726, 0.865, 0.9047], ["N", 0.466, 0.8731, 0.8908], ["O", 0.2203, 0.4913, 0.9713], ["N", 0.8714, 0.2478, 0.7982], ["O", 0.6312, 0.4774, 0.8757], ["Si", 0.0201, 0.6573, 0.8629], ["O", 0.0801, 0.9436, 0.8772], ["O", 0.4602, 0.9178, 0.6879], ["N", 0.4986, 0.4045, 0.5813], ["N", 0.1291, 0.6628, 0.7386], ["N", 0.733, 0.2632, 0.5619], ["N", 0.4695, 0.4727, 0.7053], ["Si", 0.8054, 0.9626, 0.6064], ["O", 0.5985, 0.276, 0.703], ["Si", 0.1417, 0.6364, 0.6913], ["Si", 0.0676, 0.9746, 0.6002], ["Si", 0.6488, 0.6064, 0.8633], ["Si", 0.1825, 0.9625, 0.5228], ["N", 0.4009, 0.3617, 0.7905], ["N", 0.5617, 0.6961, 0.8826], ["N", 0.9759, 0.4553, 0.4665], ["N", 0.7295, 0.8617, 0.7724], ["Si", 0.7794, 0.3469, 0.8085], ["N", 0.1566, 0.3592, 0.5456], ["O", 0.3066, 0.2777, 0.5931], ["Si", 0.2394, 0.373, 0.5074], ["N", 0.0353, 0.3812, 0.8328], ["N", 0.6992, 0.0452, 0.5853], ["Si", 0.8732, 0.1138, 0.8119], ["Si", 0.1267, 0.4114, 0.6675], ["O", 0.8875, 0.3572, 0.9865], ["N", 0.6574, 0.7073, 0.4708], ["O", 0.6641, 0.2834, 0.9067], ["Si", 0.9537, 0.0372, 0.9503], ["Si", 0.6465, 0.7925, 0.7419], ["Si", 0.0762, 0.5544, 0.4786], ["O", 0.1378, 0.7491, 0.6683], ["Si", 0.5884, 0.174, 0.9148], ["N", 0.1454, 0.1145, 0.704], ["O", 0.935, 0.8172, 0.5427], ["Si", 0.1668, 0.1232, 0.7518], ["O", 0.3011, 0.1593, 0.655], ["Si", 0.7609, 0.3504, 0.6462], ["Si", 0.5075, 0.4217, 0.5325], ["N", 0.5757, 0.001, 0.8123], ["N", 0.9754, 0.5443, 0.8828], ["N", 0.4817, 0.0199, 0.4721], ["Si", 0.3262, 0.475, 0.7839], ["O", 0.0319, 0.9243, 0.9465], ["N", 0.1217, 0.0428, 0.4889], ["O", 0.1265, 0.0075, 0.5622], ["N", 0.5131, 0.5983, 0.6243], ["Si", 0.275, 0.6732, 0.7393], ["N", 0.9582, 0.1981, 0.6602], ["Si", 0.4406, 0.672, 0.6515], ["N", 0.14, 0.9829, 0.7651], ["N", 0.2095, 0.4974, 0.4831], ["N", 0.3852, 0.3311, 0.9911], ["N", 0.5292, 0.8034, 0.9524], ["Si", 0.7068, 0.2128, 0.6882], ["N", 0.3425, 0.7188, 0.9129], ["N", 0.8298, 0.9915, 0.9663], ["N", 0.625, 0.643, 0.7471], ["N", 0.9934, 0.1304, 0.8359], ["Si", 0.6711, 0.1865, 0.5957], ["Si", 0.705, 0.5772, 0.7822], ["Si", 0.6279, 0.1269, 0.8361], ["Si", 0.3439, 0.2863, 0.7576], ["Si", 0.5007, 0.5959, 0.7294], ["Si", 0.0011, 0.9477, 0.756], ["O", 0.7816, 0.9782, 0.6496], ["O", 0.3668, 0.7072, 0.8377], ["N", 0.3793, 0.5918, 0.7599], ["O", 0.933, 0.9879, 0.5977], ["O", 0.2086, 0.5338, 0.9056], ["Si", 0.8138, 0.784, 0.8765], ["N", 0.5299, 0.985, 0.5455], ["Si", 0.4419, 0.2935, 0.6019], ["N", 0.5775, 0.3311, 0.5094], ["Si", 0.9314, 0.2844, 0.6968], ["Si", 0.5333, 0.6708, 0.493], ["N", 0.7726, 0.6724, 0.5403], ["O", 0.6335, 0.1394, 0.4342]]}, "structure_after_r2scan": {"lattice_angstrom": [[12.272, 0.0, 0.0], [0.0, 12.272, 0.0], [0.0, 0.0, 36.207]], "sites_fractional": [["Ga", 0.1236, 0.0034, 0.4432], ["Ga", 0.2194, 0.2503, 0.4231], ["Ga", 0.9908, 0.5096, 0.4183], ["Ga", 0.1919, 0.6936, 0.4097], ["Ga", 0.4778, 0.0088, 0.4201], ["Ga", 0.745, 0.2495, 0.4316], ["Ga", 0.522, 0.5629, 0.4173], ["Ga", 0.6737, 0.6933, 0.4184], ["Sb", 0.1138, 0.3796, 0.3781], ["Sb", 0.3614, 0.1406, 0.3811], ["Sb", 0.1179, 0.88, 0.3837], ["Sb", 0.3631, 0.621, 0.3742], ["Sb", 0.6202, 0.3772, 0.3861], ["Sb", 0.8811, 0.129, 0.3872], ["Sb", 0.6126, 0.8755, 0.3819], ["Sb", 0.8495, 0.6244, 0.3821], ["Ga", 0.9944, 0.2434, 0.3395], ["Ga", 0.2496, 0.0008, 0.3398], ["Ga", 0.984, 0.7416, 0.3405], ["Ga", 0.2413, 0.4907, 0.3359], ["Ga", 0.5045, 0.2532, 0.3404], ["Ga", 0.7539, 0.0039, 0.3431], ["Ga", 0.4978, 0.7531, 0.3374], ["Ga", 0.7424, 0.4912, 0.3389], ["Sb", 0.125, 0.125, 0.2966], ["Sb", 0.375, 0.375, 0.2966], ["Sb", 0.125, 0.625, 0.2966], ["Sb", 0.375, 0.875, 0.2966], ["Sb", 0.625, 0.125, 0.2966], ["Sb", 0.875, 0.375, 0.2966], ["Sb", 0.625, 0.625, 0.2966], ["Sb", 0.875, 0.875, 0.2966], ["Ga", 0.0, 0.0, 0.2542], ["Ga", 0.25, 0.25, 0.2542], ["Ga", 0.0, 0.5, 0.2542], ["Ga", 0.25, 0.75, 0.2542], ["Ga", 0.5, 0.0, 0.2542], ["Ga", 0.75, 0.25, 0.2542], ["Ga", 0.5, 0.5, 0.2542], ["Ga", 0.75, 0.75, 0.2542], ["Sb", 0.125, 0.375, 0.2118], ["Sb", 0.375, 0.125, 0.2118], ["Sb", 0.125, 0.875, 0.2118], ["Sb", 0.375, 0.625, 0.2118], ["Sb", 0.625, 0.375, 0.2118], ["Sb", 0.875, 0.125, 0.2118], ["Sb", 0.625, 0.875, 0.2118], ["Sb", 0.875, 0.625, 0.2118], ["Ga", 0.0, 0.25, 0.1695], ["Ga", 0.25, 0.0, 0.1695], ["Ga", 0.0, 0.75, 0.1695], ["Ga", 0.25, 0.5, 0.1695], ["Ga", 0.5, 0.25, 0.1695], ["Ga", 0.75, 0.0, 0.1695], ["Ga", 0.5, 0.75, 0.1695], ["Ga", 0.75, 0.5, 0.1695], ["Sb", 0.125, 0.125, 0.1271], ["Sb", 0.375, 0.375, 0.1271], ["Sb", 0.125, 0.625, 0.1271], ["Sb", 0.375, 0.875, 0.1271], ["Sb", 0.625, 0.125, 0.1271], ["Sb", 0.875, 0.375, 0.1271], ["Sb", 0.625, 0.625, 0.1271], ["Sb", 0.875, 0.875, 0.1271], ["Ga", 0.0102, 0.9877, 0.0848], ["Ga", 0.2604, 0.2363, 0.0846], ["Ga", 0.0074, 0.4959, 0.0838], ["Ga", 0.2528, 0.7495, 0.0819], ["Ga", 0.508, 0.9898, 0.0854], ["Ga", 0.7472, 0.2524, 0.0871], ["Ga", 0.5069, 0.4995, 0.0835], ["Ga", 0.7726, 0.7278, 0.085], ["Sb", 0.1335, 0.3603, 0.045], ["Sb", 0.4004, 0.1188, 0.041], ["Sb", 0.1662, 0.9089, 0.0417], ["Sb", 0.3864, 0.6248, 0.0387], ["Sb", 0.6449, 0.3816, 0.0407], ["Sb", 0.8872, 0.1332, 0.0511], ["Sb", 0.6469, 0.867, 0.0461], ["Sb", 0.918, 0.6433, 0.0378], ["Ga", 0.9875, 0.2564, 0.0019], ["Ga", 0.3169, 0.0582, 0.9768], ["Ga", 0.1696, 0.8522, 0.9717], ["Ga", 0.2999, 0.4453, 0.0087], ["Ga", 0.5162, 0.2584, 0.0006], ["Ga", 0.7806, 0.9976, 0.0121], ["Ga", 0.5234, 0.7605, 0.0009], ["Ga", 0.8285, 0.4652, 0.0148], ["Si", 0.3997, 0.8452, 0.9328], ["O", 0.1245, 0.3397, 0.9278], ["O", 0.9227, 0.2022, 0.7299], ["N", 0.7425, 0.4513, 0.7827], ["N", 0.0308, 0.157, 0.9634], ["N", 0.5264, 0.8565, 0.7509], ["Si", 0.4001, 0.9079, 0.6447], ["Si", 0.0943, 0.5038, 0.8079], ["O", 0.2954, 0.166, 0.7644], ["N", 0.1074, 0.354, 0.6258], ["Si", 0.3298, 0.4728, 0.7036], ["N", 0.7932, 0.3003, 0.4785], ["N", 0.4457, 0.6086, 0.4653], ["N", 0.8709, 0.3549, 0.6138], ["O", 0.1081, 0.1475, 0.8958], ["N", 0.8035, 0.3183, 0.688], ["O", 0.8123, 0.8401, 0.5903], ["N", 0.3827, 0.43, 0.5147], ["N", 0.46, 0.3104, 0.6468], ["Si", 0.9899, 0.2744, 0.6193], ["Si", 0.8103, 0.3782, 0.5708], ["Si", 0.6639, 0.8354, 0.488], ["N", 0.9644, 0.9975, 0.7092], ["N", 0.5174, 0.1689, 0.5854], ["Si", 0.0533, 0.8517, 0.9057], ["N", 0.2334, 0.5415, 0.8103], ["Si", 0.4618, 0.04, 0.5717], ["N", 0.1065, 0.0473, 0.6416], ["Si", 0.0338, 0.0878, 0.6786], ["N", 0.5228, 0.8095, 0.5017], ["Si", 0.918, 0.3538, 0.4904], ["N", 0.2568, 0.4052, 0.7433], ["Si", 0.2227, 0.0644, 0.6664], ["O", 0.5572, 0.1401, 0.8708], ["Si", 0.7804, 0.997, 0.9215], ["O", 0.3303, 0.3684, 0.9188], ["N", 0.7459, 0.0831, 0.7074], ["N", 0.1625, 0.701, 0.8641], ["N", 0.3133, 0.8156, 0.7331], ["Si", 0.6993, 0.5852, 0.5464], ["Si", 0.5917, 0.4865, 0.6071], ["N", 0.6491, 0.4272, 0.6464], ["O", 0.3918, 0.2588, 0.7143], ["N", 0.9549, 0.774, 0.8829], ["N", 0.699, 0.8377, 0.6978], ["N", 0.2311, 0.2683, 0.4767], ["N", 0.2694, 0.3878, 0.6721], ["N", 0.7148, 0.4874, 0.5785], ["Si", 0.0699, 0.7659, 0.5255], ["N", 0.0124, 0.2444, 0.4996], ["N", 0.822, 0.382, 0.8553], ["O", 0.0908, 0.538, 0.668], ["N", 0.8042, 0.8472, 0.8324], ["Si", 0.8273, 0.7974, 0.5476], ["Si", 0.1797, 0.3045, 0.5877], ["O", 0.7705, 0.6637, 0.8747], ["Si", 0.076, 0.7197, 0.7767], ["N", 0.1318, 0.7625, 0.9314], ["N", 0.6889, 0.1124, 0.5067], ["Si", 0.4679, 0.9379, 0.511], ["O", 0.681, 0.9378, 0.4591], ["N", 0.7033, 0.2108, 0.6375], ["Si", 0.488, 0.9374, 0.7853], ["O", 0.6758, 0.0789, 0.9241], ["Si", 0.4419, 0.8265, 0.714], ["Si", 0.5926, 0.8199, 0.9099], ["Si", 0.1206, 0.1793, 0.4796], ["Si", 0.2519, 0.8854, 0.7705], ["Si", 0.135, 0.207, 0.9351], ["N", 0.2744, 0.9395, 0.66], ["Si", 0.3521, 0.5299, 0.4849], ["Si", 0.843, 0.79, 0.7893], ["N", 0.5748, 0.5682, 0.526], ["N", 0.9756, 0.8196, 0.7712], ["Si", 0.6934, 0.3642, 0.8712], ["O", 0.1374, 0.8552, 0.6074], ["N", 0.2822, 0.6019, 0.695], ["N", 0.3097, 0.9166, 0.9584], ["O", 0.6384, 0.6182, 0.8187], ["Si", 0.0224, 0.0683, 0.8752], ["N", 0.7576, 0.07, 0.8277], ["Si", 0.1167, 0.3627, 0.7445], ["N", 0.9049, 0.0481, 0.9028], ["Si", 0.8704, 0.0826, 0.7306], ["O", 0.8189, 0.6626, 0.7822], ["N", 0.2645, 0.1797, 0.9505], ["O", 0.1717, 0.8495, 0.5253], ["Si", 0.6947, 0.2562, 0.5133], ["N", 0.3556, 0.9818, 0.5382], ["N", 0.2014, 0.7737, 0.7937], ["N", 0.9026, 0.0326, 0.7736], ["O", 0.3589, 0.9482, 0.7903], ["Si", 0.6261, 0.0592, 0.4688], ["Si", 0.3703, 0.2756, 0.9486], ["N", 0.9145, 0.3828, 0.5389], ["N", 0.0997, 0.1499, 0.4328], ["Si", 0.9447, 0.4398, 0.8612], ["N", 0.4948, 0.205, 0.9453], ["Si", 0.2192, 0.4363, 0.9305], ["N", 0.1022, 0.2422, 0.7711], ["N", 0.0523, 0.2245, 0.5805], ["N", 0.0898, 0.622, 0.4355], ["O", 0.4484, 0.9776, 0.6118], ["Si", 0.6906, 0.0074, 0.5392], ["O", 0.6687, 0.2727, 0.8308], ["N", 0.0786, 0.6423, 0.5139], ["Si", 0.7455, 0.9538, 0.6856], ["Si", 0.5503, 0.3746, 0.6762], ["N", 0.0541, 0.3559, 0.7025], ["N", 0.3569, 0.7737, 0.635], ["Si", 0.2452, 0.6796, 0.8272], ["N", 0.4789, 0.7019, 0.6955], ["Si", 0.7183, 0.9405, 0.8102], ["O", 0.061, 0.4609, 0.7669], ["N", 0.0319, 0.6317, 0.8118], ["Si", 0.3504, 0.2721, 0.6715], ["N", 0.7459, 0.8864, 0.5231], ["Si", 0.0311, 0.3003, 0.5418], ["Si", 0.0161, 0.2595, 0.8093], ["Si", 0.2196, 0.8217, 0.6411], ["Si", 0.4337, 0.7429, 0.8765], ["Si", 0.2157, 0.6767, 0.9075], ["N", 0.7298, 0.8692, 0.9046], ["N", 0.4708, 0.8753, 0.8909], ["O", 0.2166, 0.4909, 0.9704], ["N", 0.8752, 0.2519, 0.7972], ["O", 0.6362, 0.4819, 0.8744], ["Si", 0.0252, 0.663, 0.8612], ["O", 0.0817, 0.9473, 0.8744], ["O", 0.4738, 0.9154, 0.682], ["N", 0.5083, 0.4019, 0.5795], ["N", 0.1359, 0.6663, 0.737], ["N", 0.7315, 0.2642, 0.5611], ["N", 0.4763, 0.4728, 0.7036], ["Si", 0.8265, 0.9649, 0.6032], ["O", 0.603, 0.2734, 0.7015], ["Si", 0.1474, 0.6358, 0.6901], ["Si", 0.0847, 0.9796, 0.6016], ["Si", 0.6529, 0.612, 0.8628], ["Si", 0.2135, 0.9786, 0.5305], ["N", 0.4069, 0.3643, 0.7891], ["N", 0.5659, 0.6985, 0.8838], ["N", 0.9859, 0.46, 0.4685], ["N", 0.7352, 0.8628, 0.7707], ["Si", 0.7834, 0.3503, 0.8077], ["N", 0.1644, 0.3586, 0.5443], ["O", 0.3111, 0.2772, 0.5928], ["Si", 0.2489, 0.3748, 0.5064], ["N", 0.0385, 0.3859, 0.8313], ["N", 0.7342, 0.0493, 0.582], ["Si", 0.8779, 0.1175, 0.8104], ["Si", 0.1323, 0.4105, 0.6665], ["O", 0.8906, 0.3613, 0.988], ["N", 0.6693, 0.707, 0.4701], ["O", 0.667, 0.2873, 0.9054], ["Si", 0.9596, 0.0458, 0.9485], ["Si", 0.6546, 0.795, 0.7391], ["Si", 0.0905, 0.5585, 0.4783], ["O", 0.1414, 0.7472, 0.6666], ["Si", 0.5916, 0.1773, 0.9139], ["N", 0.154, 0.1173, 0.7045], ["O", 0.9595, 0.8235, 0.5383], ["Si", 0.1734, 0.126, 0.7519], ["O", 0.3108, 0.1559, 0.6553], ["Si", 0.7626, 0.3439, 0.6435], ["Si", 0.5185, 0.4224, 0.5308], ["N", 0.5822, 0.0035, 0.8101], ["N", 0.9813, 0.5494, 0.8808], ["N", 0.4894, 0.0197, 0.4719], ["Si", 0.3322, 0.4775, 0.7823], ["O", 0.0405, 0.9352, 0.9441], ["N", 0.1573, 0.0441, 0.493], ["O", 0.1572, 0.0259, 0.5679], ["N", 0.5198, 0.5974, 0.622], ["Si", 0.2826, 0.6762, 0.7375], ["N", 0.9666, 0.1976, 0.6593], ["Si", 0.4487, 0.6735, 0.6487], ["N", 0.1464, 0.9849, 0.7647], ["N", 0.2208, 0.497, 0.4811], ["N", 0.3938, 0.342, 0.9893], ["N", 0.5282, 0.8147, 0.9534], ["Si", 0.7087, 0.2073, 0.6854], ["N", 0.3451, 0.725, 0.913], ["N", 0.8373, 0.9979, 0.9653], ["N", 0.6298, 0.6465, 0.7461], ["N", 0.9981, 0.1346, 0.8342], ["Si", 0.6697, 0.1746, 0.5925], ["Si", 0.7086, 0.5826, 0.7817], ["Si", 0.6334, 0.1294, 0.8351], ["Si", 0.3492, 0.289, 0.7562], ["Si", 0.5071, 0.5971, 0.7273], ["Si", 0.0071, 0.9506, 0.7553], ["O", 0.8025, 0.9729, 0.6471], ["O", 0.3731, 0.7083, 0.8379], ["N", 0.3857, 0.5931, 0.758], ["O", 0.9547, 0.9904, 0.5957], ["O", 0.212, 0.5431, 0.9047], ["Si", 0.817, 0.7893, 0.8756], ["N", 0.5558, 0.9806, 0.545], ["Si", 0.4489, 0.2892, 0.5993], ["N", 0.586, 0.3327, 0.5063], ["Si", 0.9344, 0.2835, 0.6953], ["Si", 0.5462, 0.6705, 0.4925], ["N", 0.793, 0.6715, 0.5397], ["O", 0.6372, 0.1379, 0.4334]]}, "definitions": "The barrier for holes is the channel's valence edge less the insulator's, and that for electrons is the insulator's conduction edge less the channel's. By our own rule, the glass's valence edge passes over one filled level for every 20 anions, which in oxides usually puts it 0.2 to 0.7 eV under the highest, and with nitrogen can put it further. Its conduction edge passes over up to as many empty levels that are spread over fewer than ten atoms.", "notes_on_the_results": {"why_null": "Most of this design's stacks have no gap, so charge can cross their interfaces and pin the line-up. The mean barriers are left null, as are those of each stack with no gap."}, "run_times": ["r²SCAN and HSE06 on the channel's crystal in our DFT code (8 atoms): 64 s on 16 vCPUs (AMD EPYC).", "melt, quench and vibrations of the glass with PET-MAD, 6 runs (129 atoms): 2,822 to 3,154 s each on 4 vCPUs (AMD EPYC).", "r²SCAN relaxation of the glass in our DFT code, 5 runs (129 atoms): 83 to 142 s each on 16 vCPUs (AMD EPYC, Intel Xeon).", "levels of the glass in our DFT code, once with HSE06 and twice with dielectric-dependent PBE0, 5 runs (129 atoms): 141 to 441 s each on 16 vCPUs (AMD EPYC, Intel Xeon).", "r²SCAN relaxation of the glass in our DFT code, with no result: 363 s on 16 vCPUs (Intel Xeon).", "melt and quench of the insulator on the channel with PET-MAD, 10 runs (293 atoms): 664 to 1,988 s each on 16 vCPUs (AMD EPYC, Intel Xeon).", "r²SCAN relaxation of the stack in our DFT code, 10 runs (293 atoms): 359 to 579 s each on 16 vCPUs (AMD EPYC, Intel Xeon)."]}